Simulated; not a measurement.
{"formula": "BiCuOSe", "space_group": "P4/nmm", "property": "surface energy and band edges", "of": {"face": "(1 0 1)", "termination": "Se, with CuO at 0.62 Å beneath it as cut"}, "method": {"name": "r²SCAN on a slab, with HSE06 for the band edges that are marked so", "program": "dft", "known_error": "In our tests on ten faces, ionisation energies were on average 0.4 eV off in HSE06 and 0.8 in r²SCAN, and up to 1.1 and 1.7 too low (MgO), and seven faces' affinities 0.3 and 0.4 eV off on average, and up to 0.9 and 1.2; the surface energy is untested."}, "notes": ["The band edges are the crystal's own, and leave out the face's states in the gap.", "The cut breaks 5.2 Bi–O (2.33 Å) and 5.2 Cu–Se (2.50 Å) bonds per nm², besides 10.4 Bi–Se (3.25 Å) and 5.2 Cu–Cu (2.77 Å) contacts, for the two new faces together.", "The slab is bare and stoichiometric. A learned potential (PET-OMat) chose its cut and starting positions, from which r²SCAN relaxed it, with its middle held. A reconstruction may have been missed.", "The remaining notes are on the crystal's structure and ground state.", "The ground state's two gaps alone don't show whether spin–orbit coupling has inverted the bands.", "r²SCAN puts Cu's and Ag's filled d levels too high, so such a compound's gap is typically 0.6 to 1.1 eV too narrow, and can close.", "With spin–orbit coupling a gap in r²SCAN is usually too narrow, unless the bands are inverted, so it needn't be nearer the real one than the gap without."], "caution": "Some of these results are doubtful; see the notes after them.", "values": {"surface_energy_J_per_m2": 0.6, "ionisation_energy_eV": 5.03, "electron_affinity_eV": 4.47, "ionisation_energy_hse06_eV": 5.52, "electron_affinity_hse06_eV": 4.38, "gap_at_face_eV": 0.11, "filled_surface_states_above_valence_top_eV": 0.46, "tensile_surface_stress_averaged_over_directions_N_per_m": -0.1, "outer_atoms_move_out_from_slab_middle_A": {"Se": 0.0}}, "structure": {"origin_choice": 2, "cell": {"a": 3.916, "c": 9.035}, "sites": [["Bi", "2c", 0.25, 0.25, 0.3612], ["Cu", "2a", 0.75, 0.25, 0], ["O", "2b", 0.75, 0.25, 0.5], ["Se", "2c", 0.25, 0.25, 0.8276]], "relaxed_in": "r²SCAN", "starting_structure": "a calculated one from the Materials Project", "slab": {"atoms": 40, "thickness_A": 18.0, "surface_cell": {"a": 3.92, "b": 9.85, "gamma": 90.0}}}, "ground_state": {"method": "r²SCAN", "program": "dft", "energy_above_hull_meV_per_atom": 0, "magnetic_order": "none"}, "notes_on_the_results": {"notes": ["The values leave out spin–orbit coupling, which takes the crystal's gap from 0.56 to 0.21 eV, and can move both band edges. If it inverts the bands, the real face may have states that cross the gap.", "Another cut of this face gives 0.49 J/m²."]}, "run_times": {"this_property": ["The learned potential PET-OMat, first guess at the structure, which DFT may not use (8 atoms): 7 s on 4 vCPUs (Intel Xeon).", "The learned potential PET-OMat, screening and relaxations of candidate slabs, 3 runs (at most 128 atoms): from 29 s (1 face) to 4.6 min (12 faces) on 16 vCPUs, summing to 5.8 min.", "r²SCAN relaxation in a fixed cell, 8 runs (cell with vacuum): from 21 s (24 atoms, 18 k-points, 6 steps) to 70 s (48 atoms, 12 k-points, 6 steps) on 16 vCPUs (AMD EPYC), summing to 5.6 min.", "r²SCAN single point, 8 runs: from 9 s (8 atoms, 288 k-points) to 58 s (32 atoms, 24 k-points, cell with vacuum) on 4 vCPUs, summing to 3.7 min.", "r²SCAN single point, 7 runs (cell with vacuum): from 15 s (24 atoms, 24 k-points) to 39 s (48 atoms, 24 k-points) on 16 vCPUs (AMD EPYC), summing to 3.0 min.", "r²SCAN single point with band energies, 4 runs (bands at 21 k-points, cell with vacuum): from 49 s (40 atoms, 24 k-points) to 73 s (48 atoms, 24 k-points) on 16 vCPUs (AMD EPYC), summing to 3.8 min.", "r²SCAN single point with band energies, 2 runs (8 atoms, bands at 1 k-point): 7 s (147 k-points) and 8 s (128 k-points) on 4 vCPUs (AMD EPYC).", "HSE06 single point with band energies (8 atoms, 147 k-points, bands at 6 k-points): 34 s on 16 vCPUs (AMD EPYC).", "HSE06 single point, 4 runs (10 k-points, cell with vacuum): from 5.0 min (24 atoms) to 27 min (32 atoms) on 16 vCPUs (AMD EPYC), summing to 45 min.", "Together these used 17 vCPU-hours.", "These runs were for 4 cuts of its faces together."]}}